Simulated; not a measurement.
{"formula": "LaAg4In", "space_group": "F-43m", "property": "electric field gradients and quadrupole couplings", "method": {"name": "r²SCAN", "program": "dft", "known_error": "In our tests on 74 crystals, 83 quadrupole couplings of various elements lay typically 10% from the measured ones, and within 25% four times in five, though small ones can be far off."}, "notes": ["The gradients are for atoms at rest. Vzz is the tensor's principal value of largest size.", "Spin–orbit coupling is left out, which can move the gradients at and beside In. In our tests it moved some heavy elements' by next to nothing, and Bi's in Bi₂Se₃ by over half.", "The remaining notes are on the crystal's structure and ground state.", "In an intermetallic compound, boride, carbide or silicide of a transition metal, the gap in r²SCAN can be too wide as well as too narrow."], "values": {"sites": {"La": {"Vzz_1e21_V_per_m2": 0.0}, "Ag": {"Vzz_1e21_V_per_m2": -9.26, "asymmetry": 0.0, "Vzz_axis": "along ⟨111⟩"}, "In": {"Vzz_1e21_V_per_m2": 0.0}}}, "structure": {"cell": {"a": 7.979}, "sites": [["La", "4a", 0, 0, 0], ["Ag", "16e", 0.6245, 0.6245, 0.6245], ["In", "4c", 0.25, 0.25, 0.25]], "relaxed_in": "r²SCAN", "starting_structure": "a calculated one from the Alexandria database"}, "ground_state": {"method": "r²SCAN", "program": "dft", "energy_above_hull_meV_per_atom": 0, "magnetic_order": "none"}, "notes_on_the_results": {"notes": ["Among the atoms of Ag, Vzz lies along 4 different directions.", "By Löwdin's projections, Ag's d orbitals hold 9.81 electrons, and dxy + dx²−y² − (dxz + dyz)/2 − dz² is −0.02, with z along the axis of Vzz. These counts move charge from anions to cations, so they compare only between sites with like neighbours, and to about 0.03 electron. A positive imbalance makes Vzz more positive, but uneven p orbitals, which aren't counted, often outweigh it."]}, "run_times": {"this_property": ["r²SCAN single point with electric field gradients (6 atoms, 7×7×7 k-mesh): 8 s on 4 vCPUs (AMD EPYC).", "r²SCAN single point (6 atoms, 7×7×7 k-mesh): 7 s on 4 vCPUs (AMD EPYC).", "Together these used 60 vCPU-seconds."]}}